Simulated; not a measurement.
{"formula": "Ca3Ag8In", "space_group": "R3m", "property": "electric field gradients and quadrupole couplings", "method": {"name": "r²SCAN", "program": "dft", "known_error": "In our tests on 74 crystals, 83 quadrupole couplings of various elements lay typically 10% from the measured ones, and within 25% four times in five, though small ones can be far off."}, "notes": ["The gradients are for atoms at rest. Vzz is the tensor's principal value of largest size. A coupling is the size of eQVzz/h, for the isotope's tabulated quadrupole moment Q (Stone, IAEA, INDC(NDS)-0833, 2021). A site's number counts its element's sites in the structure's order.", "Spin–orbit coupling is left out, which can move the gradients at and beside In. In our tests it moved some heavy elements' by next to nothing, and Bi's in Bi₂Se₃ by over half."], "caution": "Some of these results are doubtful; see the notes after them.", "structure": {"cell": {"a": 5.622, "c": 27.959}, "sites": [["Ca", "3a", 0, 0, 0], ["Ca", "3a", 0, 0, 0.1294], ["Ca", "3a", 0, 0, 0.5152], ["Ag", "3a", 0, 0, 0.3189], ["Ag", "3a", 0, 0, 0.8191], ["Ag", "9b", 0.1664, 0.8336, 0.4024], ["Ag", "9b", 0.1678, 0.8322, 0.9021], ["In", "3a", 0, 0, 0.6353]], "relaxed_in": "r²SCAN", "starting_structure": "a calculated one from the Alexandria database"}, "values": {"sites": {"Ca1": {"Vzz_1e21_V_per_m2": 0.11, "asymmetry": 0.0, "isotope": "43Ca", "quadrupole_coupling_size_MHz": 0.112, "highest_NQR_line_MHz": 0.024}, "Ca2": {"Vzz_1e21_V_per_m2": -0.79, "asymmetry": 0.0, "isotope": "43Ca", "quadrupole_coupling_size_MHz": 0.784, "highest_NQR_line_MHz": 0.168}, "Ca3": {"Vzz_1e21_V_per_m2": -0.07, "asymmetry": 0.0, "isotope": "43Ca", "quadrupole_coupling_size_MHz": 0.07, "highest_NQR_line_MHz": 0.015}, "Ag1": {"Vzz_1e21_V_per_m2": -6.92, "asymmetry": 0.0}, "Ag2": {"Vzz_1e21_V_per_m2": -11.2, "asymmetry": 0.0}, "Ag3": {"Vzz_1e21_V_per_m2": -8.32, "asymmetry": 0.67}, "Ag4": {"Vzz_1e21_V_per_m2": -8.8, "asymmetry": 0.09}, "In": {"Vzz_1e21_V_per_m2": 1.53, "asymmetry": 0.0, "Vzz_axis": "along c (towards a neighbouring Ca)", "isotope": "115In", "quadrupole_coupling_size_MHz": 28.6, "highest_NQR_line_MHz": 4.77}}}, "ground_state": {"method": "r²SCAN", "program": "dft", "energy_above_hull_meV_per_atom": 38, "magnetic_order": "none"}, "notes_on_the_results": {"notes": ["At In, a coarser mesh of k-points changes the gradient by 5%.", "By Löwdin's projections, In's p orbital along the axis of Vzz holds 0.91 electrons, and the two across it 0.94 each on average. These counts move charge from anions to cations, so they compare only between sites with like neighbours, and to about 0.03 electron. In our tests an imbalance of under 0.2 electron followed the gradient poorly.", "At Ca1, Ca2, Ca3, Ag1, Ag2, Ag3 and Ag4, a coarser mesh of k-points may change the gradient by up to a quarter, or by 0.04 × 10²¹ V/m² where it is small."]}, "run_times": {"this_property": ["r²SCAN single point with electric field gradients (12 atoms, 864 k-points): 18 s on 16 vCPUs (AMD EPYC).", "r²SCAN single point with electric field gradients (12 atoms, 392 k-points): 78 s on 4 vCPUs (Intel Xeon).", "r²SCAN single point (12 atoms, 392 k-points): 1.8 min on 4 vCPUs (Intel Xeon).", "Together these used 17 vCPU-minutes."]}}